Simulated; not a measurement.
{"fragment": "Co(CH3N(CH3)CH2CHN(CH3)CH3)Cl2", "formula": "CoC6H15N2Cl2", "face": "CoSi₂(110)", "about": "Part of a network of reactions for the thermal atomic layer deposition of CoSi2 on itself. The slab was cut from the crystal at rev-vdW-DF2's lattice (a = 5.349 Å), and is 7.6 Å thick, with its lowest 60% of atoms held and Co and Si outermost. In rev-vdW-DF2 its surface energy is 16% above that of the lowest face that was tried, (111), at chemical potentials midway between those of the film's equilibria with its two neighbouring solids. In rev-vdW-DF2's tests of this slab with Cl, CO and an adatom, a finer k-mesh than the energies' moved an energy of adsorption by up to 0.03 eV (1.8%), a wider cell (where the site was the same) by 0.02 eV (1.3%), and more held layers by 0.03 eV (1.8%), where the percentages are of those energies' mean size.", "method": "Plane-wave PAW DFT. rev-vdW-DF2 made the structures and vibrations, from starts that learned potentials proposed, and r²SCAN+rVV10, optB88-vdW and RPBE are single points on those structures. optB88-vdW is close kin to rev-vdW-DF2, so their agreement shows little, and RPBE has no dispersion, so it binds large fragments too weakly. A star marks what is adsorbed. Each fragment is alone in its cell on a clean face, where a film that grows is crowded and rough. Energies are electronic, with no zero-point energy unless they say so. The slab is Co40Si80, with its lowest 72 atoms held, in a cell of 1.62 nm² by 27.5 Å, with a dipole correction. Its k-mesh is 2×2 shifted for structures and 2×2 shifted for energies, which are extrapolated from a Gaussian smearing of 0.2 eV. Each energy had a search for lower electronic states. rev-vdW-DF2's also tested for a magnet, and the other methods have spin only where it found one. Free molecules and solids were relaxed in rev-vdW-DF2 too, in cells and meshes of their own, and each method has one cutoff for them and the slab. Atoms count as bonded within 1.22 times the sum of their covalent radii plus 0.1 Å, and hollows of different stacking aren't told apart. Wavenumbers are with the slab held still, so by the reduced mass the stretch of a bond to one of its atoms is too low, by up to about half where that atom is much the lighter.", "search": "The learned potential PET-MAD relaxed 112 starts, which were made by docking it at random sites. It then tried 96 changes to the lowest. Another learned potential relaxed 144 more starts. DFT relaxed 4 of the proposed structures.", "known_errors": ["Against 9 binding energies of H, O and small molecules on Ru, Rh and Ir, derived from measurements, the mean absolute error was 0.33 eV (29% of the mean size) in rev-vdW-DF2, 0.49 (43%) in r²SCAN+rVV10, 0.33 (29%) in optB88-vdW and 0.29 (25%) in RPBE. In rev-vdW-DF2, all of them were too strong. RPBE's error is mostly that of NH₃ and two alkanes, which it binds too weakly or not at all. In rev-vdW-DF2, 7 differences between them of over 0.2 eV (0.61 on average) were 25% off, and 100% had the right sign. So rev-vdW-DF2 missed our pass mark (0.2 eV and 25%, with differences under 50% off and 85% right in sign). Trends between faces are barely tested. No measured case had a halogen, a precursor or a large ligand, or was on Mo or a compound.", "In all 26 whole reactions that were checked against tabulated enthalpies (of metal halides, carbonyls and RuO₄), all four methods put the way from the gaseous precursor to the film too far uphill, by a mean 1.6 to 1.9 eV a molecule (47% to 57% of the mean size). Their spread doesn't show this error, and how it's shared among the steps is unknown.", "A random 75 early fragments were searched again, about three times as hard and from another seed. In rev-vdW-DF2 that found a state over 0.1 eV lower (3% of a mean formation energy) in 6 of them, by at most 0.8 eV. The larger ones among them had had about 50 to 65 starts on PET-MAD, where later ones have 112."], "first_starts_that_became_something_else_on_PET-MAD": {"Co(CH3N(CH3)CH2CHN(CH3)CH3)Cl* + Cl*": 12, "Co(CH3N(CH3)CHCH2)(N(CH3)2)Cl2*": 1, "Co(CH3N(CH3)CH2CHN(CH3)CH3)* + 2 Cl*": 1}, "formation_energy_eV": {"reaction": "Co(solid) + 6 CH4(g) + 2 NH3(g) + 2 HCl(g) → Co(CH3N(CH3)CH2CHN(CH3)CH3)Cl2* + 8.5 H2(g)", "rev-vdW-DF2": 2.97, "r²SCAN+rVV10": 3.4, "optB88-vdW": 2.74, "RPBE": 7.04, "range": "4.30 eV, 107% of their mean size (0.66 eV without RPBE)", "signs": "agree"}, "in_rev-vdW-DF2": {"bonded": "Co to 2 Si; N to 1 Co; C to 1 Co; Cl to 1 Co and 1 Si; Cl to 1 Co", "bonds_to_the_slab_Å": {"Co1–Si(s)": [2.12, 2.25], "N6–Co(s)": [2.06], "C11–Co(s)": [2.02], "Cl25–Si(s)": [2.31], "Cl25–Co(s)": [2.46], "Cl26–Co(s)": [2.3]}, "own_bonds_Å": {"C2–N6": 1.47, "N6–C7": 1.48, "N6–C11": 1.43, "C11–C13": 1.51, "Co1–N16": 2.06, "C13–N16": 1.49, "N16–C17": 1.49, "N16–C21": 1.49, "Co1–Cl25": 2.54, "Co1–Cl26": 2.39}, "bader_charge_e": -1.03, "bader_charges_e": {"Co1": 0.03, "C2": 0.3, "N6": -0.99, "C7": 0.3, "C11": 0.16, "C13": 0.3, "N16": -0.9, "C17": 0.27, "C21": 0.28, "Cl25": -0.63, "Cl26": -0.57}, "work_function_eV": {"clean": 5.1, "with_it": 3.88}, "d_band_centre_of_the_bonded_atoms_when_clean_eV": -1.15, "largest_move_of_a_slab_atom_Å": 0.44, "wavenumbers_cm-1": "68 78 89 91 113 126 136 159 169 183 191 203 220 226 231 237 255 259 272 287 300 312 335 359 419 443 476 503 514 554 804 833 923 952 973 995 1002 1040 1075 1083 1102 1122 1140 1158 1174 1215 1267 1280 1316 1371 1384 1389 1407 1413 1417 1421 1429 1431 1438 1442 1446 1449 1457 2855 2901 2906 2913 2920 2953 2987 2994 3002 3004 3021 3035 3040 3062 3069", "poses_and_their_eV_above_it_on_the_structures_mesh": [["Co to 2 Si; N to 1 Co; C to 1 Co; Cl to 1 Co and 1 Si; Cl to 1 Co", 0.0], ["Co to 2 Si; N to 1 Co; Cl to 1 Co; Cl to 1 Co and 1 Si", 0.14]], "structure_Å": "Co1 0.00 0.00 1.27; C2 -5.07 -1.65 3.01; H3 -4.91 -1.57 4.10; H4 -6.15 -1.74 2.81; H5 -4.57 -2.53 2.61; N6 -4.57 -0.42 2.36; C7 -5.30 0.75 2.90; H8 -4.89 1.67 2.47; H9 -5.20 0.77 4.00; H10 -6.36 0.68 2.63; C11 -3.16 -0.26 2.18; H12 -2.87 0.77 2.42; C13 -2.25 -1.30 2.79; H14 -2.22 -2.21 2.19; H15 -2.62 -1.58 3.80; N16 -0.85 -0.83 2.96; C17 -0.08 -2.03 3.40; H18 -0.11 -2.79 2.60; H19 -0.53 -2.44 4.32; H20 0.96 -1.75 3.58; C21 -0.78 0.16 4.06; H22 0.26 0.48 4.20; H23 -1.39 1.05 3.83; H24 -1.16 -0.30 5.00; Cl25 -0.13 2.47 1.83; Cl26 2.16 0.04 2.28; Si(s) -1.86 0.30 0.03; Si(s) 0.43 -1.60 -0.03; Co(s) -4.04 -0.43 0.37; Co(s) -1.74 2.64 -0.02; Si(s) 0.43 3.60 -0.12; Co(s) 2.52 -0.41 0.05"}, "doubts": ["Some of these results are doubtful; see the notes after them."], "notes_on_the_results": {"doubts": ["In DFT 2 of its 4 starts didn't stay whole, and the lowest of those became Co(CH3N(CH3)CH2CHN(CH3)CH3)Cl* + Cl*, so this minimum may be a high and short-lived one, whose energy is no guide to how strongly the face binds it."]}, "run_times": ["a search for a fragment's poses with the learned potential PET-MAD (146 atoms): 1,707 s on 16 vCPUs (AMD EPYC).", "relaxations with a learned potential, and not DFT (146 atoms): 42 s on one shared H100.", "rev-vdW-DF2 relaxation of a slab, 5 runs (120 to 146 atoms): 55 to 957 s each on 16 vCPUs (AMD EPYC, Intel Xeon).", "rev-vdW-DF2 single point on a slab, with a search for lower electronic states, 3 runs (120 to 146 atoms): 70 to 779 s each on 16 vCPUs (AMD EPYC, Intel Xeon).", "r²SCAN+rVV10 single point on a slab, with a search for lower electronic states, 2 runs (120 to 146 atoms): 186 to 239 s each on 16 vCPUs (AMD EPYC).", "optB88-vdW single point on a slab, with a search for lower electronic states, 2 runs (120 to 146 atoms): 33 to 59 s each on 16 vCPUs (AMD EPYC).", "RPBE single point on a slab, with a search for lower electronic states, 2 runs (120 to 146 atoms): 49 to 73 s each on 16 vCPUs (AMD EPYC, Intel Xeon).", "rev-vdW-DF2 force constants of an adsorbate by finite differences in the DFT code, 5 runs (146 atoms): 857 to 2,917 s each on 16 vCPUs (AMD EPYC, Intel Xeon)."]}